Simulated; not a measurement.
{"formula": "BaY3F11", "space_group": "Pmma", "property": "electric field gradients and quadrupole couplings", "method": {"name": "r²SCAN", "program": "dft", "known_error": "In our tests on 74 crystals, 83 quadrupole couplings of various elements lay typically 10% from the measured ones, and within 25% four times in five, though small ones can be far off."}, "notes": ["The gradients are for atoms at rest. Vzz is the tensor's principal value of largest size. A coupling is the size of eQVzz/h, for the isotope's tabulated quadrupole moment Q (Stone, IAEA, INDC(NDS)-0833, 2021). A site's number counts its element's sites in the structure's order.", "The remaining notes are on the crystal's structure and ground state.", "The gap of a halide in r²SCAN is typically 25 to 35% too narrow, by our tests."], "caution": "Some of these results are doubtful; see the notes after them.", "structure": {"cell": {"a": 8.695, "b": 4.372, "c": 16.075}, "sites": [["Ba", "2e", 0.25, 0, 0.4852], ["Y", "2a", 0, 0, 0], ["Y", "4i", 0.0006, 0, 0.27], ["F", "2b", 0, 0.5, 0], ["F", "2e", 0.25, 0, 0.2895], ["F", "2e", 0.25, 0, 0.7336], ["F", "2e", 0.25, 0, 0.989], ["F", "2f", 0.25, 0.5, 0.4217], ["F", "4i", 0.0217, 0, 0.1348], ["F", "4i", 0.0247, 0, 0.596], ["F", "4j", 0.0069, 0.5, 0.7351]], "relaxed_in": "r²SCAN", "starting_structure": "a calculated one from the Alexandria database"}, "values": {"sites": {"Ba": {"Vzz_1e21_V_per_m2": 5.83, "asymmetry": 0.81, "Vzz_axis": "along c", "isotope": "137Ba", "quadrupole_coupling_size_MHz": 33.3, "highest_NQR_line_MHz": 18.4}, "Y1": {"Vzz_1e21_V_per_m2": -0.6, "asymmetry": 0.56}, "Y2": {"Vzz_1e21_V_per_m2": -1.64, "asymmetry": 0.34}, "F1": {"Vzz_1e21_V_per_m2": 3.59, "asymmetry": 0.01}, "F2": {"Vzz_1e21_V_per_m2": 3.35, "asymmetry": 0.58}, "F3": {"Vzz_1e21_V_per_m2": 3.45, "asymmetry": 0.17}, "F4": {"Vzz_1e21_V_per_m2": 3.45, "asymmetry": 0.02}, "F5": {"Vzz_1e21_V_per_m2": -0.23, "asymmetry": 0.45}, "F6": {"Vzz_1e21_V_per_m2": 3.27, "asymmetry": 0.19}, "F7": {"Vzz_1e21_V_per_m2": 1.46, "asymmetry": 0.78}, "F8": {"Vzz_1e21_V_per_m2": 3.71, "asymmetry": 0.16}}}, "ground_state": {"method": "r²SCAN", "program": "dft", "energy_above_hull_meV_per_atom": 150, "magnetic_order": "none"}, "notes_on_the_results": {"notes": ["Where the asymmetry is near 1, Vzz's sign and axis say little.", "The remaining notes are on the crystal's structure and ground state.", "Another structure of this formula, one from the Materials Project in space group P-1, lies 102 meV per atom below the crystal."]}, "run_times": {"this_property": ["r²SCAN single point with electric field gradients (30 atoms, 72 k-points): 15 s on 16 vCPUs (Intel Xeon)."]}}